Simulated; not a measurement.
{"formula": "GaTe", "space_group": "R3m", "property": "lattice thermal conductivity", "of": {"temperature_K": 300}, "method": {"name": "the phonons' Boltzmann equation with three-phonon, four-phonon and isotope scattering, and wave-like tunnelling between branches, on forces from r²SCAN+rVV10", "program": "The DFT code, phono3py 4.13 and FourPhonon 1.3, with our own scripts for the force constants", "known_error": "In our test of r²SCAN+rVV10 near 300 K on 14 crystals of layers or chains, and none of molecules, it was typically a factor of 1.4 from the measured value, and mostly too high."}, "notes": ["The conductivity is a mean over directions, for the perfect lattice as it is at 0 K, whether or not that survives to this temperature.", "The force constants were fitted to the forces in 150 randomly displaced supercells, with Born charges found by perturbation theory with r²SCAN.", "Across weak bonds the value is the least sure: in three layered crystals, other random supercells moved it by 11 to 24%, and the ratio of the best direction to the worst by up to 37%.", "The strongest bonds set the cubic forces' share, which says little of a loosely held atom.", "The carriers' medians are weighted by the heat that each mode carries, and that of the free path needn't be the product of the other two. These medians follow whichever modes still carry the heat, so more scattering can raise them.", "The carriers' speed along a direction is only its part that way, and the figures that name no direction are of the mean.", "Branches are counted from the lowest at each wavevector.", "The phonons' mesh has 3,969 wavevectors, and a listed mode's share of the heat is that of all its equivalent wavevectors together. The modes nearest Γ also stand for the longer waves that the mesh misses, so their shares, and those of the lowest frequencies, depend on the mesh.", "The grains' walls are taken to scatter every phonon. The values by axis within one grain have the bulk crystal's tunnelling.", "An element's sites are numbered in the order in which the structure lists them.", "Wavevectors q are in the reciprocal axes of the conventional cell.", "The values leave out spin–orbit coupling.", "The remaining notes are on the crystal's structure and ground state.", "Without spin–orbit coupling, a narrow gap in r²SCAN+rVV10 of a compound of Sb, Te, Hg or Tl can be too wide as well as too narrow."], "values": {"conductivity_W_per_m_K": 12, "conductivity_by_axis_W_per_m_K": {"a": 17, "b": 17, "c": 1.5}, "isotopically_pure_conductivity_W_per_m_K": 12, "conductivity_in_100_nm_grains_W_per_m_K": 5.7, "conductivity_by_axis_within_one_100_nm_grain_W_per_m_K": {"a": 8.1, "b": 8.1, "c": 0.71}, "frequency_below_which_heat_is_carried_in_100_nm_grains_cm-1": {"50%": 53, "90%": 83}, "percent_of_heat_by_the_lowest_three_branches_in_100_nm_grains": 68, "lattice_thermal_diffusivity_mm2_per_s": 9.1, "isochoric_heat_capacity_MJ_per_m3_K": 1.31, "heat_carriers": {"median_free_path_nm": 100, "median_speed_km_per_s": 1.8, "median_lifetime_ps": 48, "percent_of_heat_capacity_that_carries_half_the_heat": 2.8}, "heat_carriers_along_the_best_direction": {"median_speed_km_per_s": 1.6, "median_lifetime_ps": 48, "percent_of_heat_capacity_that_carries_half_the_heat": 1.8}, "heat_carriers_along_the_worst_direction": {"median_speed_km_per_s": 0.86, "median_lifetime_ps": 88, "percent_of_heat_capacity_that_carries_half_the_heat": 0.26}, "frequency_below_which_heat_is_carried_cm-1": {"50%": 43, "90%": 75}, "percent_of_heat_by_frequency_cm-1": {"0 to 10": 2, "10 to 20": 17, "20 to 30": 10, "30 to 40": 14, "40 to 50": 20, "50 to 60": 13, "60 to 70": 10, "70 to 80": 8, "80 to 90": 3, "over 90": 3}, "percent_of_heat_by_branch": {"1": 16, "2": 28, "3": 34, "4": 11, "5": 9, "6": 1, "7 to 12": 1}, "modes_that_carry_the_most_heat": [{"branch": 3, "at": "q = (1/21, 0, 0)", "equivalent_wavevectors": 6, "frequency_cm-1": 18, "speed_km_per_s": 3.9, "lifetime_ps": 410, "percent_of_heat": 5.4}, {"branch": 3, "at": "q = (0, 1/21, 1/3)", "equivalent_wavevectors": 6, "frequency_cm-1": 18, "speed_km_per_s": 3.5, "lifetime_ps": 290, "percent_of_heat": 2.8}, {"branch": 3, "at": "q = (1/21, 1/21, 1/3)", "equivalent_wavevectors": 12, "frequency_cm-1": 30, "speed_km_per_s": 3.4, "lifetime_ps": 110, "percent_of_heat": 1.6}, {"branch": 3, "at": "q = (1/21, 0, 1/3)", "equivalent_wavevectors": 6, "frequency_cm-1": 20, "speed_km_per_s": 3.6, "lifetime_ps": 140, "percent_of_heat": 1.4}, {"branch": 3, "at": "q = (1/21, 1/21, 0)", "equivalent_wavevectors": 6, "frequency_cm-1": 29, "speed_km_per_s": 3.5, "lifetime_ps": 150, "percent_of_heat": 1.3}, {"branch": 2, "at": "q = (1/21, 0, 0)", "equivalent_wavevectors": 6, "frequency_cm-1": 10, "speed_km_per_s": 2.2, "lifetime_ps": 290, "percent_of_heat": 1.2}, {"branch": 3, "at": "q = (2/21, 1/21, 0)", "equivalent_wavevectors": 12, "frequency_cm-1": 43, "speed_km_per_s": 3.1, "lifetime_ps": 110, "percent_of_heat": 1.2}, {"branch": 2, "at": "q = (1/21, 1/21, 1/3)", "equivalent_wavevectors": 12, "frequency_cm-1": 19, "speed_km_per_s": 2.3, "lifetime_ps": 140, "percent_of_heat": 0.9}], "heat_capacity_weighted_anharmonic_linewidth_percent_of_frequency": 0.64, "cubic_forces_at_classical_thermal_displacements_percent_of_harmonic": 18, "four_phonon_percent_of_heat_carrying_phonons_scattering": 12, "tunnelling_percent_of_conductivity": 0}, "measured": ["Measured on GaTe (C2/m): thermal conductivity 8 W/(m K) (single crystal, 300 K, laser flash)."], "structure": {"cell": {"a": 4.071, "c": 25.381}, "sites": [["Ga", "3a", 0, 0, 0], ["Ga", "3a", 0, 0, 0.0956], ["Te", "3a", 0, 0, 0.2839], ["Te", "3a", 0, 0, 0.4785]], "relaxed_in": "r²SCAN+rVV10", "starting_structure": "a calculated one from the Alexandria database"}, "ground_state": {"method": "r²SCAN+rVV10", "program": "dft", "energy_above_hull_meV_per_atom": 0, "magnetic_order": "none"}, "notes_on_the_results": {"notes": ["The conductivity would be 18% higher without four-phonon scattering, and 14% lower in the relaxation-time approximation.", "Our own correction for the longest sound waves, which phono3py's mesh samples poorly, gives 6% of the conductivity.", "By the fitted force constants, the lowest optical mode at Γ is 47 cm⁻¹, moving the atoms mostly perpendicular to c, with 65% of its kinetic energy on Te (33% on Te2 and 32% on Te1) and 35% on Ga (18% on Ga1 and 17% on Ga2); and the lowest mode of the waves that double the cell, at q = (0, 0, 3/2), is 18 cm⁻¹, moving the atoms mostly perpendicular to c, with 64% of its kinetic energy on Te (33% on Te1 and 31% on Te2) and 36% on Ga (19% on Ga1 and 17% on Ga2). Under 40 cm⁻¹ the fit can be off by tens of cm⁻¹, and can hide a weak instability.", "A separate calculation of its harmonic spectrum, by frozen waves, found no imaginary mode at its own wavevectors."]}, "run_times": {"this_property": ["Drawing of randomly displaced supercells: 1 s on 4 vCPUs (Intel Xeon).", "r²SCAN+rVV10 single point, 66 runs: from 7 s (28 atoms, 8 k-points) to 29 s (32 atoms, 24 k-points) on 16 vCPUs, summing to 13 min.", "r²SCAN+rVV10 single point, 88 runs: from 11 s (16 atoms, 2×2×2 k-mesh) to 42 s (24 atoms, 9 k-points) on 4 vCPUs (AMD EPYC), summing to 34 min.", "r²SCAN DFPT permittivity and Born charges with their ground state (4 atoms, 242 k-points, 512-point k-mesh for the density and further k-points of its own for the field's response): 96 s on 4 vCPUs (AMD EPYC).", "phono3py and FourPhonon, phonon Boltzmann transport with three-phonon scattering and randomly sampled four-phonon processes, after a fit of force constants to given forces (4 atoms, 3,969 three-phonon q-points): 4.7 min on 16 vCPUs (Intel Xeon).", "Together these used 7.2 vCPU-hours."]}}